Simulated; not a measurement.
{"formula": "Ta4Co5", "space_group": "I4/mmm", "property": "magnetic moments under pressure", "method": {"name": "r²SCAN, from cells of slightly less and more volume with the shape and atoms relaxed, at 0 K", "program": "dft", "known_error": "In our tests of r²SCAN on three strongly magnetic metals, the net moment's fall with pressure was within 12% of the measured one in two of them, but three times too small in YFe₂, and in 29 crystals whose d ln m/d ln V was 1 or more, another meta-GGA found no magnetic order in half, and typically differed by a factor of two in the rest."}, "notes": ["The values leave out spin–orbit coupling.", "The remaining notes are on the crystal's structure and ground state.", "r²SCAN puts the magnetic metals Cr, Fe and Co too low in energy beside many of their compounds, so one that has been made can seem unstable, most of all where that element is among its competing phases.", "r²SCAN can give a metal moments that are too large, or that the real one lacks, and can choose the wrong order."], "structure": {"cell": {"a": 7.894, "c": 3.987}, "sites": [["Ta", "8i", 0.3075, 0, 0], ["Co", "2a", 0, 0, 0], ["Co", "8h", 0.3419, 0.3419, 0]], "relaxed_in": "r²SCAN", "starting_structure": "a calculated one from the Alexandria database"}, "values": {"log_moment_slope_with_log_volume": 1.5, "hydrostatic_bulk_modulus_GPa": 217}, "ground_state": {"method": "r²SCAN", "program": "dft", "energy_above_hull_meV_per_atom": 127, "magnetic_order": "ferromagnetic"}, "notes_on_the_results": {"notes": ["With 2% less and more volume (steps of 0.02 in ln V), and the shape and atoms relaxed, in the same magnetic order, the pressure changes by +4.53 and −4.14 GPa, which is a bulk modulus of 217 GPa. Each 1% of volume changes a by 0.24% and c by 0.51%.", "The integral of the spin density's size, which is 0.74 μB per atom, changes by −2.97% when squeezed and by +3.03% when stretched, so d ln m/d ln V is 1.50. The net moment changes by −0.046 and +0.047 μB per formula unit."]}, "run_times": {"this_property": ["r²SCAN relaxation in a fixed cell, 5 runs (9 atoms, 1,029 k-points, spin-polarised): from 14 s to 55 s (both of those: 3 steps) on 16 vCPUs, summing to 2.7 min."]}}